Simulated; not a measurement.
{"formula": "Ru2VGa", "space_group": "Fm-3m", "property": "electron–phonon coupling and superconductivity", "method": {"name": "Harmonic phonons and their coupling to the electrons by linear response in r²SCAN, without spin–orbit coupling, and then the isotropic Eliashberg equations, with an assumed μ* of 0.13, the conventional value (arXiv:cond-mat/9604124), which we take at the phonons' root mean square energy", "program": "dft", "known_error": "In our tests on 39 superconductors it gave 0.3 to 5.5 times the measured transition temperature, and typically 1.3 times, on 20 its λ was typically 1.5 times the value inferred from experiment, and a few metals that hardly superconduct, or don't, got transitions of up to 12 K."}, "notes": ["The mesh of phonons stands for a supercell 13 Å wide. The electrons' smearing of 0.4 eV, with which the phonons were calculated, can hide a weak charge-density wave. For the sums over the Fermi surface, the phonons and their coupling were interpolated onto a much denser mesh.", "A transition temperature of zero means that none was found down to 0.1 K."], "caution": "Some of these results are doubtful; see the notes after them.", "values": {"electron_phonon_coupling_lambda": 0.1, "lambda_by_the_element_that_moves": {"Ru": 0.05, "V": 0.02, "Ga": 0.02}, "three_lowest_branches_share_of_lambda_percent": 27, "most_strongly_coupled_share_of_the_zone_that_gives_half_of_lambda_percent": 11, "superconducting_temperature_K": 0.0, "superconducting_temperature_at_other_mu_star_K": {"0.10": 0, "0.16": 0}, "superconducting_temperature_anisotropic_K": 0.0, "sommerfeld_coefficient_with_phonon_enhancement_mJ_per_K2_per_mol_of_formula_units": 1.4, "states_of_both_spins_at_fermi_level_per_eV_per_atom": 0.13, "plasma_energy_eV": 2.1, "root_mean_square_fermi_speed_1e6_m_per_s": 0.42, "coupling_weighted_logarithmic_mean_phonon_energy_meV": 22, "coupling_weighted_root_mean_square_phonon_energy_meV": 24, "lambda_times_mean_square_phonon_energy_meV2": 56, "phonon_energy_below_which_half_of_lambda_lies_meV": 23, "highest_phonon_energy_meV": 40}, "structure": {"cell": {"a": 5.973}, "sites": [["Ru", "8c", 0.25, 0.25, 0.25], ["V", "4a", 0, 0, 0], ["Ga", "4b", 0.5, 0.5, 0.5]], "relaxed_in": "r²SCAN", "starting_structure": "a calculated one from the Materials Cloud three-dimensional crystals database, as copied in the data set Massive Atomic Diversity"}, "ground_state": {"method": "r²SCAN", "program": "dft", "energy_above_hull_meV_per_atom": 0, "magnetic_order": "none"}, "notes_on_the_results": {"notes": ["With an eighth of the points on the mesh for the Fermi surface, λ comes out 2% lower. The full mesh's density of states is within 3% of the converged one. The phonons' own mesh wasn't refined. The phonons were calculated directly at none of the wavevectors that would double the primitive cell, so an instability there could be missed."]}, "run_times": {"this_property": ["r²SCAN single point (4 atoms, 6×6×6 k-mesh): 4 s on 4 vCPUs (AMD EPYC).", "r²SCAN relaxation, 2 runs (4 atoms): 6 s (9×9×9 k-mesh, 4 steps) and 9 s (16×16×16 k-mesh, 2 steps) on 4 vCPUs (AMD EPYC).", "r²SCAN DFPT electron–phonon coupling with its ground state, Boltzmann resistivity and Eliashberg equations (4 atoms, 9×9×9 k-mesh, 3×3×3 q-mesh, 24×24×24 fine k- and q-mesh): 7.7 min on 16 vCPUs (AMD EPYC).", "Together these used 2.1 vCPU-hours."]}}